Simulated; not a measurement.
{"formula": "Sc2PTe", "space_group": "R3m", "property": "relaxed structure and formation energy", "method": {"name": "r²SCAN", "program": "dft", "known_error": "On compounds other than oxides and halides in our tests, it missed measured formation enthalpies by 0.06 eV per atom and volumes by 1.6% on average. Its competing phases and elements may have used any of our builds. Put on one zero, their energies agreed within 0.13 meV per atom in nine of ten, but about one magnetic run in fifty ended in another state."}, "notes": ["A learned potential took the relaxation's first steps, and DFT finished it. No distortion of lower symmetry was looked for, except any that an order of spins or orbitals brings, so the crystal may be unstable against one.", "The values with spin–orbit coupling rest on a further run, with no atom moved. All the others leave it out.", "The hull is built from a list of measured and predicted phases of these elements, in the same method. Most of those were relaxed by a learned potential and then loosely by DFT, which in a few left the potential's cell as it was.", "In our tests the cohesive energies of 22 transition metals missed by 0.4 eV per atom on average, and a compound carries its elements' errors in proportion.", "The states at the Fermi level are averaged over about 0.1 eV.", "A label such as Sc1 counts that element's sites, in the structure's order.", "The formation energy is relative to hcp Sc (ferromagnetic in r²SCAN, unlike the real metal; the moments lower that metal by about 40 meV per Sc atom), black P (measured enthalpies usually start from red P or else from white P, which lies higher) and trigonal Te."], "caution": "Some of these results are doubtful; see the notes after them.", "structure": {"cell": {"a": 3.862, "c": 20.388}, "sites": [["Sc", "3a", 0, 0, 0], ["Sc", "3a", 0, 0, 0.1958], ["P", "3a", 0, 0, 0.5955], ["Te", "3a", 0, 0, 0.7653]], "relaxed_in": "r²SCAN", "before_relaxation": {"source": "a calculated one from the Alexandria database", "space_group": "R3m", "cell": {"a": 3.86, "c": 20.421}, "sites": [["Sc", "3a", 0, 0, 0], ["Sc", "3a", 0, 0, 0.1962], ["P", "3a", 0, 0, 0.5959], ["Te", "3a", 0, 0, 0.7654]]}}, "values": {"formation_energy_eV_per_atom": -1.538, "energy_above_hull_meV_per_atom": 78, "cohesive_energy_eV_per_atom": 4.97, "band_gap_eV": 0.0, "states_at_fermi_level_per_eV_per_atom": 0.53, "unenhanced_sommerfeld_coefficient_mJ_per_K2_per_mol_of_atoms": 1.26, "density_g_per_cm3": 4.7, "volume_Å3_per_atom": 21.94, "magnetic_order": "none", "formation_energy_with_spin_orbit_eV_per_atom": -1.534, "band_gap_with_spin_orbit_eV": 0.0, "states_at_fermi_level_with_spin_orbit_per_eV_per_atom": 0.53, "dimensions_of_bonding": 3, "is_polar": true, "nearest_neighbours_Å": {"Sc–P": 2.61, "Sc–Te": 2.98}, "neighbours": {"Sc1": "3 P at 2.66 Å, 3 Te at 3.00 Å and 3 Sc at 3.58 Å [ScP₃Te₃ trigonal prism]", "Sc2": "3 P at 2.61 Å, 3 Te at 2.98 Å and 3 Sc at 3.58 Å [ScP₃Te₃ octahedron, angles 81 to 96°]", "P": "6 Sc (3 at 2.61 and 3 at 2.66 Å)", "Te": "6 Sc (3 at 2.98 and 3 at 3.00 Å)"}, "lowest_mixture_of_other_formulas": [{"formula": "Sc3P2Te", "space_group": "P6_3/mmc", "share_of_atoms": 0.667, "formation_energy_eV_per_atom": -1.657, "structure_is_from": "Alexandria"}, {"formula": "Sc6PTe5", "space_group": "C2/m", "share_of_atoms": 0.333, "formation_energy_eV_per_atom": -1.42, "structure_is_by_analogy": true}], "energy_above_that_mixture_meV_per_atom": 40}, "notes_on_the_results": {"notes": ["Through its 3 P and 3 Te, each Sc shares a face with 1 Sc, edges with 9 Sc, and corners with 9 Sc (Sc–P/Te–Sc 136 to 178°).", "The crystal lies 78 meV per atom above another structure of this formula, one built by analogy with a form of Sc₂CTe, in space group P6_3/mmc. That structure has a formation energy of −1.615 eV per atom and 21.8 Å³ per atom, and is listed with 8 atoms in its primitive cell. On its own mesh of k-points, that structure's gap is zero in r²SCAN.", "No lower state came from starting with parallel or opposed spins. The first, coarse run had moments, which died in the relaxation."]}, "run_times": {"relaxation_and_ground_state": ["The learned potential PET-MAD, first guess at the structure, which DFT may not use (4 atoms): 11 s on 4 vCPUs (Intel Xeon).", "r²SCAN single point, 10 runs: from 4 s (4 atoms, 392 k-points, light settings) to 33 s (8 atoms, 196 k-points, spin-polarised, light settings) on 4 vCPUs (Intel Xeon), summing to 2.5 min.", "r²SCAN relaxation, 2 runs (4 atoms, 500 k-points, spin-polarised, 5 steps): 29 s each on 4 vCPUs (Intel Xeon).", "r²SCAN relaxation (4 atoms, 2,916 k-points, 5 steps): 13 s on 16 vCPUs (Intel Xeon).", "r²SCAN single point with band energies (4 atoms, 500 k-points, bands at 266 k-points): 19 s on 4 vCPUs (Intel Xeon).", "r²SCAN single point with density of states (4 atoms, 1,728 k-points): 24 s on 4 vCPUs (Intel Xeon).", "r²SCAN+SOC single point with density of states (4 atoms, 1,728 k-points): 17 s on 16 vCPUs (AMD EPYC).", "Together these used 25 vCPU-minutes."]}}